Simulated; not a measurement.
{"formula": "Pd8AgAs2", "space_group": "C2/m", "property": "optical response and colour of a metal", "method": {"name": "r²SCAN", "program": "dft", "known_error": "In our tests on 21 metals, its reflectance near 633 nm missed the measured one by 4 percentage points in the median, but by 19 to 28 in copper, TiN and AuAl₂, and in an earlier test by 38 in VN."}, "notes": ["The spectrum is that of independent particles, without local fields or spin–orbit coupling. The free electrons' damping isn't calculated, but taken as 0.1 eV. The transitions between bands are smeared by 0.1 eV, and their lifetimes, which would smooth peaks and dips, are left out.", "A reflectance is a flat surface's at normal incidence, and the colour is that of its mirror reflection in daylight. They and ε are means over polarisations. The film is free-standing and has that mean ε, and the sunlight is AM1.5G. The sphere is far smaller than the wavelength, and a value for a range is a mean over photon energy.", "The lowest plasmon is taken as the first energy at which ε₁ rises through zero with an ε₂ under 2, or under 5 if that zero is sharp."], "structure": {"cell": {"a": 7.423, "b": 11.031, "c": 4.471, "beta": 106.44}, "sites": [["Pd", "4g", 0, 0.244, 0], ["Pd", "4i", 0.3816, 0, 0.1774], ["Pd", "8j", 0.1952, 0.1256, 0.5922], ["Ag", "2a", 0, 0, 0], ["As", "4h", 0, 0.3223, 0.5]], "relaxed_in": "r²SCAN", "starting_structure": "a calculated one from the Alexandria database"}, "values": {"unscreened_plasma_energy_of_free_electrons_eV": 3.97, "least_unscreened_plasma_energy_over_polarisations_eV": 3.8, "polarisation_of_plasmon_and_onset": "in the direction in which the crystal conducts best", "lowest_plasmon_eV": null, "interband_onset_eV": null, "reflectance_percent": {"450 nm": 53, "550 nm": 55, "633 nm": 57, "650 nm": 57}, "permittivity_at_633_nm": {"ε1": -4.1, "ε2": 18}, "interband_ε2": {"0.5 eV": 72, "0.75 eV": 45, "1 eV": 37, "1.25 eV": 28, "1.5 eV": 24, "2 eV": 17, "3 eV": 9.8, "5 eV": 5.8}, "plasmonic_quality_−ε1/ε2_at_633_nm": 0.23, "colour_CIELAB": {"L*": 79, "a*": -1, "b*": 2, "C*": 2}, "sunlight_absorbed_by_an_opaque_piece_percent": 39, "daylight_through_a_10_nm_film_percent": 26, "width_of_hyperbolic_range_eV": 0.0, "absorption_of_a_small_sphere_in_water_um2_per_um3": {"400 to 700 nm": 20, "700 to 1350 nm": 5.4}, "mean_interband_ε2_from_800_to_2500_nm": 38}, "ground_state": {"method": "r²SCAN", "program": "dft", "energy_above_hull_meV_per_atom": 38, "magnetic_order": "none"}, "notes_on_the_results": {"notes": ["The free electrons' plasma energy is 3.97 eV (4.3 at 36° from a, 3.8 at 52° from c and 3.8 along b). The plasmon is given for light polarised in the direction in which the crystal conducts best. That polarisation's ε₁ first rises through zero at 5.79 eV, but with an ε₂ of 4.8 that is too damped to count as a plasmon. With such a loss a zero counts only if its width is under a fifth of its energy, and this one's width is more than that energy. That polarisation has no plasmon up to 24 eV.", "For light polarised in the direction in which the crystal conducts best, the ε₂ of the transitions between bands is already over 1 at 0.3 eV, the lowest energy that is looked at, so no onset is given.", "At 633 nm, depending on the polarisation, the reflectance runs from 54 to 58%, a contrast of 5 points by the unrounded values.", "The absorption of a small sphere of it in water has no strong, clear peak between 0.5 and 5 eV, but rises to 72 μm² per μm³ by 5 eV. The sphere's plasmon needs ε₁ near −3.5 and a small ε₂.", "From 4.55 eV to 5.35 eV, ε₁ is negative for one polarisation and positive for another, and that is the widest of several such stretches. But to count as hyperbolic it has to be larger in size than ε₂ in both, and no such range is 0.05 eV wide. Within that stretch it comes nearest at 5.00 eV, where ε is −1.1 + 5.7i along b and 0.45 + 5.7i at 50° from a."]}, "run_times": {"this_property": ["r²SCAN single point with independent-particle optics (11 atoms, 360 k-points, 180-point k-mesh for the optics, 191 bands, k·p interpolation between the k-points): 60 s on 16 vCPUs (Intel Xeon)."]}}